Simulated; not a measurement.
{"property": "hyperfine couplings of a paramagnetic defect, as ESR and ENDOR would see them", "host": "bixbyite In₂O₃", "formula": "In2O3", "defect": "Tc on a site of In", "symbol": "Tc_In", "charge": 3, "spin_S": "1/2", "lies_on": "site 2 of In's 2 kinds (6 O at a mean 2.19 Å in the crystal)", "method": "Every coupling is calculated by DFT, and not measured, in the plane-wave PAW program VASP 6.6.1 (a patched build), with the tensors as in Szász, Hornos, Marsman and Gali (Phys. Rev. B 88, 075202). Each is under its method's name: the screened hybrid HSE06; DD-PBE0, an unscreened hybrid with a share of 1/ε∞ = 0.232 of exact exchange (with ε∞ from r²SCAN in our DFT code); the meta-GGA r²SCAN; or the GGA PBEsol. With less exact exchange a trapped carrier tends to spread further. The cell has 160 sites, on r²SCAN's lattice from our DFT code, with the Γ point alone, a cutoff of 400 eV and the PAW files In_d, O and Tc_sv_GW. The starting structure and the spin came from an earlier search over sites, shapes and spins, in r²SCAN and HSE06 in our DFT code. HSE06 relaxed it at that spin, aiming at forces under 0.05 eV/Å. Each method was then made self-consistent at that one structure and spin, from HSE06's orbitals. The contact term includes VASP's perturbative term for the core's polarisation at O and Tc, which VASP finds with a GGA's potential in every method. It leaves out the frozen core's polarisation at In. The calculation is scalar-relativistic, with no spin–orbit coupling, and so has no g shift and no orbital term. It has no vibrations either. Nuclear spins, moments and abundances are from EasySpin's table, after Stone (IAEA INDC(NDS)-0658 and 0650).", "lab_check": "For transition-metal guests' own nuclei, the method missed its check against 28 measured couplings: HSE06's median error in a coupling's size was 39%, with 8 within 30%. DD-PBE0's was 39%, r²SCAN's 51% and PBEsol's 48%. Even the 16 d³ and d⁵ ions of V to Fe, which have little orbital moment, were all too small in size in HSE06, by 30 to 57%. The 5 d⁷ and d⁸ ions of Co, Ni and Cu, whose orbital term is left out, were all too large, by 15 to 216%. For nuclei other than transition-metal guests' own, the method passed its check against 73 measured couplings of 45 centres: HSE06's median error in a coupling's size was 7%, with 65 within 30%. DD-PBE0's was 7%, r²SCAN's 10% and PBEsol's 19%. HSE06's median error in 16 measured quadrupole couplings' sizes was 8%, and 58 of 71 centres had the point group of their source's model. Signs weren't checked, and many of the measured values were read from abstracts or from others' tables. Another 8 measured centres have no finished calculation.", "known_error": "In tests in HSE06 on a few centres, the largest coupling of the atom with the most spin changed by up to 7% in a cell twice as large (5 centres, in SiC, AlN, Si₃N₄ and HfO₂), by up to 3% with a higher cutoff and finer grids (9 centres), and by under 1% when relaxed further (10). In the first two of those tests, weaker couplings changed by up to 11% and 6%. All of those were at the Γ point. For five more centres in smaller cells of InGaZnO₄, In₂O₃ and ZnO, three of them at a mean-value point, the higher cutoff and finer grids changed none by over 4%. In narrower gaps the spin reaches further, and the errors are larger: for Se⁺ in Si, in PBEsol, 512 sites on a mesh changed the nearest Si's coupling by about 20%, and a weaker one by over a factor of two. Each PAW file was tested on a few small radicals or free ions, against all-electron X2C in PySCF in the same functional, with the coupling's operator by our own code. Each isotope below has VASP's error in a for the worst test with s-like spin, and for the worst with pure p or d spin, whose a comes from polarisation alone, where there was such a test. Those errors are percentages of the all-electron HSE06 value, and a positive one lies on the side away from zero. With p or d spin, much of r²SCAN's and PBEsol's difference from HSE06 in a is this error in the core's treatment, so b and the atoms' spins compare the functionals more fairly. The field gradients weren't tested in that way. Quadrupole couplings of B, Zn, Ga, Ge and In may be somewhat off. Searching 47 defects again, with three times the random moves, found a state that was over 0.1 eV lower at 5 of their 154 stable charges (3%), all in oxides.", "definitions": "Couplings are for H = S·A·I, with the state's whole spin S, and include the sign of the isotope's magnetic moment. The isotropic part a is the contact term. The axial part b is half of the dipolar principal value of largest size, so an axial tensor has a + 2b along its axis and a − b across it. At g = 2, 28.0 MHz splits a line by 1 mT. Vzz is the electric field gradient's principal value of largest size, and η is |Vxx − Vyy|/|Vzz|. In the methods other than HSE06, b and Vzz are from the principal values whose axes lie nearest to HSE06's. An atom's spin is the net spin, in electrons, of all the space that is nearer to it than to any other atom, so a vacancy's is shared among its neighbours. The parts by angular momentum are those within its PAW sphere, which misses much of a diffuse orbital and can take in some of a neighbour's. Places are in Å from the defect's middle. They and the axes are in the Cartesian frame of the primitive cell below. A small v is a vacancy.", "notes": ["Spin lies in the d shell of Tc. Except in high-spin d⁵ and octahedral d³, the missing orbital term can change its couplings by up to a factor of three, or even their sign."], "structure_in_HSE06": {"in_words": "One Tc lies on a 6-fold site of In, with 6 O at 1.78 to 2.18 Å.", "atoms_as_element_x_y_z_spin": ["Tc 0.00 0.00 0.00 0.78", "O -0.55 -1.12 -1.28 -0.01", "O -0.55 1.12 1.28 -0.01", "O 1.30 0.88 -0.98 0.08", "O 1.30 -0.88 0.98 0.08", "O -1.29 1.34 -1.14 0.01", "O -1.29 -1.34 1.14 0.01"]}, "spin_on_all_atoms_by_element": {"HSE06": {"In": 0.03, "O": 0.2, "Tc": 0.78}, "DD-PBE0": {"In": 0.03, "O": 0.2, "Tc": 0.78}, "r²SCAN": {"In": 0.03, "O": 0.21, "Tc": 0.76}, "PBEsol": {"In": 0.04, "O": 0.28, "Tc": 0.68}}, "isotopes": {"⁹⁹Tc": {"I": "9/2", "γ/2π_MHz/T": 9.629, "Q_barn": -0.129, "natural_abundance_percent": 0.0, "tests_on_radicals": {"with pure d spin": {"all_electron_a_in_HSE06_MHz": -621, "VASP's_error_percent": {"HSE06": 1, "r²SCAN": 2, "PBEsol": 0}}}}, "¹¹⁵In": {"I": "9/2", "γ/2π_MHz/T": 9.386, "Q_barn": 0.77, "natural_abundance_percent": 95.71, "tests_on_radicals": {"with s-like spin": {"all_electron_a_in_HSE06_MHz": 3007, "VASP's_error_percent": {"HSE06": -3, "r²SCAN": 0, "PBEsol": 1}}, "with pure p spin": {"all_electron_a_in_HSE06_MHz": -489, "VASP's_error_percent": {"HSE06": -3, "r²SCAN": 2, "PBEsol": -2}}, "VASP's_error_in_b_in_HSE06_percent": 0}}, "¹⁷O": {"I": "5/2", "γ/2π_MHz/T": -5.774, "Q_barn": -0.0256, "natural_abundance_percent": 0.038, "tests_on_radicals": {"with s-like spin": {"all_electron_a_in_HSE06_MHz": -275, "VASP's_error_percent": {"HSE06": 3, "r²SCAN": 15, "PBEsol": 6}}, "with pure p spin": {"all_electron_a_in_HSE06_MHz": -58.8, "VASP's_error_percent": {"HSE06": 5, "r²SCAN": 69, "PBEsol": 19}}, "VASP's_error_in_b_in_HSE06_percent": 2}}}, "about_the_shells": "No symmetry was imposed on the runs. The approximate point group has those of the crystal's operations that keep the nearby atoms within 0.07 Å (0.2 Å in a flexible network, if its bonds match), and the main spins and their couplings within 15%, in HSE06 or on a mesh if one was run. Spins and tensors are averaged over it, since the supercell and its k-point often have less symmetry than the defect. Where they split like nuclei by more than that, the group found is too low. A shell is the nuclei of one element that lie about as far from the defect's middle and whose principal values match within about 5% of the largest, by symmetry or by chance. Its values are their mean, and its place, neighbours and axis are those of one of them. Only the defect's own atoms, those with the most spin and the most strongly coupled are given, and none that lies nearly as close to the defect's image in the next cell. The values are for one frozen structure, whose spin can be gathered on fewer atoms than ESR finds. A real centre that hops or tunnels between like distortions shows their average, and one on another of the host's sites may differ.", "approximate_point_group": "C2", "shells": [{"nucleus": "⁹⁹Tc", "count": 1, "role": "the defect's own and the one with the most spin in HSE06", "place_Å": "0.00 0.00 0.00", "neighbours": "6 O at 1.78 to 2.18 Å", "spin_on_each_atom": {"HSE06": 0.78, "DD-PBE0": 0.775, "r²SCAN": 0.759, "PBEsol": 0.683}, "spin_in_its_sphere_in_HSE06": {"s": 0.003, "p": 0.002, "d": 0.754, "f": 0.001}, "isotropic_a_MHz": {"HSE06": -345, "DD-PBE0": -353, "r²SCAN": -327, "PBEsol": -219}, "core's_part_of_a_in_HSE06_MHz": -82.9, "axial_b_MHz": {"HSE06": -136, "DD-PBE0": -135, "r²SCAN": -123, "PBEsol": -123}, "principal_values_in_HSE06_MHz": [-617, -258, -159], "axis_of_b_in_HSE06": "0.00 0.63 0.77", "quadrupole_coupling_eQVzz/h_MHz": {"HSE06": -15.6, "DD-PBE0": -15.5, "r²SCAN": -14.7, "PBEsol": -14.2}, "η_in_HSE06": 0.13}, {"nucleus": "¹¹⁵In", "count": 2, "place_Å": "0.22 2.22 -2.57", "from_the_nearest_atom_with_the_most_spin_Å": 3.4, "neighbours": "6 O at 2.10 to 2.34 Å", "spin_on_each_atom": {"HSE06": 0.008, "DD-PBE0": 0.008, "r²SCAN": 0.009, "PBEsol": 0.012}, "spin_in_its_sphere_in_HSE06": {"s": 0.004, "p": 0.004, "d": 0.001}, "isotropic_a_MHz": {"HSE06": 92.9, "DD-PBE0": 95.2, "r²SCAN": 128, "PBEsol": 184}, "axial_b_MHz": {"HSE06": 5.55, "DD-PBE0": 5.64, "r²SCAN": 5.83, "PBEsol": 6.77}, "principal_values_in_HSE06_MHz": [104, 87.7, 87.0], "axis_of_b_in_HSE06": "0.03 -0.60 0.80", "quadrupole_coupling_eQVzz/h_MHz": {"HSE06": 146, "DD-PBE0": 146, "r²SCAN": 139, "PBEsol": 139}, "η_in_HSE06": 0.75}, {"nucleus": "¹⁷O", "count": 2, "place_Å": "1.30 -0.88 0.98", "from_the_nearest_atom_with_the_most_spin_Å": 1.85, "neighbours": "1 Tc at 1.85 Å and 3 In at 2.34 to 2.42 Å", "spin_on_each_atom": {"HSE06": 0.083, "DD-PBE0": 0.083, "r²SCAN": 0.085, "PBEsol": 0.091}, "spin_in_its_sphere_in_HSE06": {"s": 0.001, "p": 0.056}, "isotropic_a_MHz": {"HSE06": -6.05, "DD-PBE0": -5.75, "r²SCAN": -10.8, "PBEsol": -3.25}, "core's_part_of_a_in_HSE06_MHz": 10.1, "axial_b_MHz": {"HSE06": -14.8, "DD-PBE0": -14.8, "r²SCAN": -14.2, "PBEsol": -14.1}, "principal_values_in_HSE06_MHz": [-35.7, 9.75, 7.81], "axis_of_b_in_HSE06": "0.62 0.62 -0.48", "quadrupole_coupling_eQVzz/h_MHz": {"HSE06": 3.61, "DD-PBE0": 3.58, "r²SCAN": 3.43, "PBEsol": 2.98}, "η_in_HSE06": 0.48}, {"nucleus": "¹¹⁵In", "count": 2, "place_Å": "-2.38 -0.09 2.56", "from_the_nearest_atom_with_the_most_spin_Å": 3.49, "neighbours": "5 O at 2.12 to 2.18 Å", "spin_on_each_atom": {"HSE06": 0.002, "DD-PBE0": 0.002, "r²SCAN": 0.002, "PBEsol": 0.002}, "spin_in_its_sphere_in_HSE06": {"s": 0.001, "p": 0.001}, "isotropic_a_MHz": {"HSE06": 32.4, "DD-PBE0": 32.5, "r²SCAN": 40.8, "PBEsol": 44.4}, "axial_b_MHz": {"HSE06": 1.11, "DD-PBE0": 1.11, "r²SCAN": 1.11, "PBEsol": 1.17}, "principal_values_in_HSE06_MHz": [34.6, 31.4, 31.1], "axis_of_b_in_HSE06": "-0.59 0.13 0.79", "quadrupole_coupling_eQVzz/h_MHz": {"HSE06": 230, "DD-PBE0": 229, "r²SCAN": 217, "PBEsol": 221}, "η_in_HSE06": 0.42}, {"nucleus": "¹¹⁵In", "count": 2, "place_Å": "-2.34 2.55 0.28", "from_the_nearest_atom_with_the_most_spin_Å": 3.48, "neighbours": "5 O at 2.08 to 2.20 Å", "spin_on_each_atom": {"HSE06": 0.001, "DD-PBE0": 0.001, "r²SCAN": 0.001, "PBEsol": 0.001}, "spin_in_its_sphere_in_HSE06": {"s": 0.001, "p": 0.001}, "isotropic_a_MHz": {"HSE06": 23.3, "DD-PBE0": 23.2, "r²SCAN": 27.5, "PBEsol": 26.4}, "axial_b_MHz": {"HSE06": 0.76, "DD-PBE0": 0.76, "r²SCAN": 0.72, "PBEsol": 0.71}, "principal_values_in_HSE06_MHz": [24.8, 22.7, 22.3], "axis_of_b_in_HSE06": "-0.62 0.77 0.15", "quadrupole_coupling_eQVzz/h_MHz": {"HSE06": 79.2, "DD-PBE0": 79.3, "r²SCAN": 77.0, "PBEsol": 79.1}, "η_in_HSE06": 0.98}, {"nucleus": "¹¹⁵In", "count": 2, "place_Å": "0.32 2.94 2.56", "from_the_nearest_atom_with_the_most_spin_Å": 3.92, "neighbours": "6 O at 2.10 to 2.39 Å", "spin_on_each_atom": {"HSE06": 0.001, "DD-PBE0": 0.001, "r²SCAN": 0.001, "PBEsol": 0.001}, "isotropic_a_MHz": {"HSE06": 10.9, "DD-PBE0": 10.7, "r²SCAN": 14.7, "PBEsol": 17.6}, "axial_b_MHz": {"HSE06": 0.67, "DD-PBE0": 0.68, "r²SCAN": 0.74, "PBEsol": 0.84}, "principal_values_in_HSE06_MHz": [12.3, 10.3, 10.2], "axis_of_b_in_HSE06": "0.12 0.71 0.70", "quadrupole_coupling_eQVzz/h_MHz": {"HSE06": -180, "DD-PBE0": -179, "r²SCAN": -170, "PBEsol": -169}, "η_in_HSE06": 0.9}, {"nucleus": "¹⁷O", "count": 2, "place_Å": "-0.55 -1.12 -1.28", "from_the_nearest_atom_with_the_most_spin_Å": 1.78, "neighbours": "1 Tc at 1.78 Å and 1 In at 2.40 Å", "spin_on_each_atom": {"HSE06": -0.009, "DD-PBE0": -0.008, "r²SCAN": -0.008, "PBEsol": 0.006}, "spin_in_its_sphere_in_HSE06": {"p": -0.018}, "isotropic_a_MHz": {"HSE06": 0.92, "DD-PBE0": 0.82, "r²SCAN": 0.39, "PBEsol": 0.14}, "core's_part_of_a_in_HSE06_MHz": -2.71, "axial_b_MHz": {"HSE06": -5.44, "DD-PBE0": -5.38, "r²SCAN": -5.01, "PBEsol": -4.19}, "principal_values_in_HSE06_MHz": [-9.95, 9.26, 3.45], "axis_of_b_in_HSE06": "0.98 -0.17 -0.13", "quadrupole_coupling_eQVzz/h_MHz": {"HSE06": -3.46, "DD-PBE0": -3.43, "r²SCAN": -3.23, "PBEsol": -2.89}, "η_in_HSE06": 0.91}, {"nucleus": "¹⁷O", "count": 2, "place_Å": "1.38 -3.66 1.55", "from_the_nearest_atom_with_the_most_spin_Å": 4.2, "neighbours": "4 In at 2.12 to 2.24 Å", "spin_on_each_atom": {"HSE06": 0.007, "DD-PBE0": 0.007, "r²SCAN": 0.008, "PBEsol": 0.011}, "spin_in_its_sphere_in_HSE06": {"p": 0.006}, "isotropic_a_MHz": {"HSE06": -3.23, "DD-PBE0": -3.27, "r²SCAN": -4.37, "PBEsol": -5.28}, "core's_part_of_a_in_HSE06_MHz": 0.95, "axial_b_MHz": {"HSE06": -1.36, "DD-PBE0": -1.38, "r²SCAN": -1.62, "PBEsol": -1.94}, "principal_values_in_HSE06_MHz": [-5.95, -1.99, -1.75], "axis_of_b_in_HSE06": "-0.48 0.87 0.12", "quadrupole_coupling_eQVzz/h_MHz": {"HSE06": -1.28, "DD-PBE0": -1.27, "r²SCAN": -1.14, "PBEsol": -1.26}, "η_in_HSE06": 0.46}], "agreement_between_methods": {"about": "Each is against HSE06. The overlap is 1 − Σ|s − s′|/Σ(|s| + |s′|) over all atoms, and is 1 where their spins are the same. The counts and the mean are over the shells above that have a principal value of 5 MHz or more in HSE06, and the mean is of the changes' sizes, in the principal value whose axis lies nearest to that of HSE06's largest. DD-PBE0 has nearly HSE06's share of exact exchange in this host, so their agreement is little test.", "DD-PBE0": {"overlap_of_the_atoms'_spins": 1.0, "shells_with_the_same_sign_of_a": "8 of 8", "same_strongest_shell": true, "mean_change_in_the_largest_principal_value_percent": 1}, "r²SCAN": {"overlap_of_the_atoms'_spins": 0.98, "shells_with_the_same_sign_of_a": "8 of 8", "same_strongest_shell": true, "mean_change_in_the_largest_principal_value_percent": 19}, "PBEsol": {"overlap_of_the_atoms'_spins": 0.9, "shells_with_the_same_sign_of_a": "8 of 8", "same_strongest_shell": true, "mean_change_in_the_largest_principal_value_percent": 38}}, "host_crystal": {"space_group": "Ia-3", "primitive_cell_Å": ["5.0785 5.0785 5.0785", "5.0785 -5.0785 -5.0785", "-5.0785 5.0785 -5.0785"], "supercell_matrix": [[-1, 1, 0], [-1, -1, -2], [-1, -2, -1]], "nearest_image_Å": 14.4}, "run_times": ["a rough start in PBEsol or PBEsol+U, an HSE06 relaxation, and the couplings in HSE06 and then in the three other methods, in VASP (160 atoms): 7,549 s on 32 vCPUs (AMD EPYC)."]}